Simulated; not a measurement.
{"material": "amorphous SiO₂/largely crystalline HfO₂ with an oxide layer of 75% Sm and 25% Rb", "family": "dipole layers between amorphous silica and largely crystalline hafnia", "design": {"dopant": "Rb", "codopant": "Sm", "share": 75}, "added_cations_1e14_per_cm2": {"Rb": 1.81, "Sm": 5.44}, "method": "Learned potentials made this structure. NEP89 quenched the two films, and PET-MAD relaxed them, and then, with every mass set to 25 u, melted the middle of the stack at 5000 K, held it at 3200 K for 4.5 ps, cooled it to 1400 K in 9 ps and then to 100 K, and relaxed it. r²SCAN in our DFT code at 500 eV (PAW, Γ point, dipole correction) then relaxed it for up to 12 steps, towards 0.12 eV/Å. Atoms tagged 0 stayed where the potentials put them, and those tagged 2 moved as one body. The undoped stacks' and crystalline oxides' values were calculated beforehand in our DFT code, with the same PAW files. A threshold shift is the vacuum step of a blank, which is the same stack with a layer of HfO₂, less this stack's. The learned potential is poor for open 4f shells, so it melted Y in place of Sm, and only the DFT relaxation tells the two apart. There Sm is trivalent, with its 4f electrons held in the core, so their levels are left out of the gap.", "check_against_measurements": "This method missed its check: for six elements, differences between mean shifts were 0.32 V off, where 0.25 was allowed and predicting no change gives 0.44. That supports a large change's direction, and not its size. The other quantities are unchecked. No measured shift was compared for Rb. No measured shift was compared for Sm.", "limits": "There is no silicon channel, gate metal or fixed charge, and the layer was put at the interface by hand. The potentials have no explicit long-range electrostatics. PET-MAD's energies favour large dipoles more than r²SCAN's do, so it probably exaggerates differences between layers. The slab's free faces can set its gap. The melt's height is fixed by an assumed volume for each oxide, which the added thickness mostly repeats.", "note": "This is one small glass. Its step scatters from glass to glass by 0.6 to 1.2 V, depending on the layer, so only the mean of many is a prediction. A state's shares are as our DFT code divides it among the atoms, and another division would give other shares.", "caution": "Some of these results are doubtful; see the notes after them.", "zero_of_the_shifts": "The blank only adds HfO₂ to HfO₂, which should shift nothing, yet its vacuum step lies 0.26 ± 0.05 V from that of the stack with no layer, for an unknown cause. So the zero of these shifts is unsure by about that much, and those from the blank were mostly more negative than the measured ones.", "threshold_shift_of_all_cells_V": {"mean": -0.799, "standard_error": 0.088, "cells": 126, "mean_from_the_stack_with_no_layer": -0.53}, "r2SCAN": {"vacuum_step_hafnia_less_silica_eV": -0.889, "slab_gap_eV": 3.964, "highest_filled_state_shares": {"O": 0.94, "Si": 0.02, "Hf": 0.0, "Sm": 0.04, "Rb": 0.0}, "lowest_empty_state_shares": {"O": 0.42, "Si": 0.0, "Hf": 0.57, "Sm": 0.01, "Rb": 0.0}, "threshold_shift_V": -0.729, "largest_force_left_eV_per_angstrom": 0.096, "dopants": {"Rb": {"effective_coordination_number": 6.79, "oxygen_bond_angstrom": 2.953, "share_of_its_oxygens_on_Si": 0.71, "share_of_its_oxygens_on_Hf": 0.36}, "Sm": {"effective_coordination_number": 4.32, "oxygen_bond_angstrom": 2.274, "share_of_its_oxygens_on_Si": 0.57, "share_of_its_oxygens_on_Hf": 0.48}}, "Si_O_Si_bridges": 41, "oxygens_on_one_Si": 14, "O_O_bonds": 0}, "structure_from_the_learned_potentials": {"cell_angstrom": [10.5, 10.5, 30.0], "elements": "O O O O O O Si Si O Si Si O Si Si O O O Si O O O O O Si O Si O O O O O O Si O O Si Si Si O Si O O O O Si O O O Si O O Si Si Si O Si O O O Si O Si O O O Si O O O Si O O O Hf O Hf O O Hf O O O O O Hf Hf O O O O O O Hf O Hf O O O O Hf O O O O O O Hf Hf Hf Hf O O Hf O O O Hf Hf O O O Hf O O O Hf Hf Hf O Hf O O O Hf Hf O O Hf O O O O O Hf O O Sm O Rb Rb O Sm O O O Sm O Sm Sm O O Sm", "tags": "010010110101110000001111100001100101110110010101000011100010001111111111211221122212122212112112111122211112121122222122212122222121121112112111111111111111111111", "positions_angstrom": [[6.141, 8.973, 7.633], [8.022, 3.456, 11.114], [9.391, 1.949, 9.393], [10.166, 5.298, 6.587], [0.876, 7.734, 10.18], [6.963, 2.756, 8.745], [8.34, 3.212, 9.532], [10.287, 0.141, 12.749], [1.742, 6.793, 5.815], [4.252, 8.676, 10.817], [8.683, 5.002, 7.193], [9.124, 0.336, 11.54], [9.017, 4.168, 12.256], [5.169, 10.415, 16.415], [5.403, 3.307, 6.787], [3.148, 7.397, 7.991], [1.824, 9.548, 8.316], [3.17, 6.574, 6.587], [3.683, 3.306, 8.765], [4.172, 9.455, 9.382], [5.391, 9.229, 11.747], [9.13, 3.454, 13.668], [6.777, 7.34, 13.462], [3.26, 3.668, 10.259], [4.285, 7.053, 10.488], [0.199, 6.823, 6.337], [8.494, 9.266, 6.909], [4.538, 7.1, 5.858], [6.724, 8.22, 5.337], [2.937, 2.335, 11.097], [1.861, 3.933, 12.848], [7.877, 6.436, 6.971], [0.592, 8.653, 8.903], [2.139, 4.82, 10.375], [10.077, 9.801, 9.386], [9.054, 0.414, 9.895], [1.351, 8.065, 11.681], [7.308, 7.368, 15.09], [7.638, 0.006, 9.147], [6.961, 5.946, 12.641], [2.814, 8.762, 11.632], [3.407, 5.007, 6.838], [8.854, 4.558, 8.766], [1.41, 6.546, 12.337], [5.357, 8.448, 6.276], [8.542, 5.699, 12.525], [4.016, 9.436, 6.618], [3.431, 2.042, 13.61], [8.147, 7.855, 6.127], [7.968, 3.675, 6.507], [6.979, 1.038, 6.8], [7.304, 10.127, 7.62], [2.229, 2.328, 12.615], [5.209, 5.768, 10.248], [7.829, 8.883, 15.084], [4.506, 4.257, 7.754], [0.11, 7.644, 7.739], [5.345, 5.358, 8.667], [6.235, 4.754, 13.447], [3.329, 9.028, 8.066], [9.567, 7.525, 5.359], [6.842, 2.643, 7.135], [6.689, 1.487, 13.258], [5.137, 2.788, 18.845], [5.979, 7.006, 15.922], [5.18, 3.02, 17.178], [4.599, 4.371, 10.955], [9.622, 0.176, 14.188], [6.544, 6.07, 11.063], [1.29, 5.012, 11.763], [0.421, 9.13, 12.46], [0.98, 1.285, 12.599], [10.378, 3.629, 24.661], [3.378, 9.374, 19.2], [8.476, 5.3, 18.938], [10.376, 10.32, 23.135], [5.126, 9.202, 22.848], [6.855, 5.304, 21.005], [5.173, 6.765, 20.515], [5.125, 6.48, 22.649], [5.127, 3.95, 22.839], [6.874, 3.63, 24.658], [10.241, 4.6, 16.877], [8.626, 9.205, 22.842], [5.098, 1.528, 20.627], [6.876, 5.068, 23.129], [10.378, 6.436, 24.6], [10.374, 1.186, 24.612], [6.846, 2.612, 20.794], [1.625, 9.2, 22.844], [10.458, 5.404, 21.045], [3.333, 5.318, 20.957], [1.625, 7.728, 24.232], [3.315, 0.09, 20.993], [3.281, 4.075, 19.231], [8.627, 3.955, 22.846], [10.124, 8.795, 17.257], [10.179, 7.773, 20.229], [10.331, 2.492, 20.346], [6.71, 9.462, 19.172], [5.134, 1.229, 22.651], [8.626, 6.482, 22.646], [3.373, 8.876, 24.663], [6.886, 0.05, 20.969], [3.412, 7.855, 20.711], [1.725, 8.085, 18.851], [6.944, 4.042, 19.281], [1.626, 2.481, 24.237], [8.709, 6.411, 20.551], [5.125, 7.729, 24.235], [8.332, 2.612, 18.834], [1.765, 2.793, 18.736], [10.378, 5.066, 23.129], [3.376, 6.433, 24.604], [1.63, 6.477, 22.646], [10.374, 8.877, 24.659], [3.376, 10.314, 23.134], [0.051, 9.398, 19.134], [6.875, 6.436, 24.603], [6.876, 8.878, 24.661], [8.627, 1.234, 22.651], [1.616, 1.495, 20.507], [1.628, 3.948, 22.842], [8.486, 6.318, 15.405], [3.377, 3.627, 24.66], [3.377, 5.066, 23.13], [8.625, 7.732, 24.231], [5.128, 2.482, 24.233], [3.378, 1.185, 24.604], [8.602, 1.374, 20.492], [1.622, 1.228, 22.654], [5.05, 8.044, 18.814], [5.116, 5.373, 19.05], [6.876, 10.32, 23.136], [10.268, 3.148, 18.248], [10.398, 0.052, 20.975], [2.524, 6.798, 16.203], [8.626, 2.482, 24.238], [5.079, 0.124, 19.24], [1.667, 0.142, 18.983], [6.88, 1.187, 24.612], [9.997, 1.731, 16.966], [3.368, 2.647, 20.723], [1.653, 6.668, 20.489], [10.354, 4.429, 11.379], [5.01, 1.61, 16.433], [8.47, 4.231, 15.57], [3.93, 4.068, 17.086], [2.112, 1.335, 16.0], [3.838, 7.651, 13.989], [5.218, 9.962, 14.887], [0.722, 6.678, 17.121], [3.86, 9.775, 17.163], [6.612, 3.78, 16.996], [6.635, 10.122, 17.183], [6.719, 9.919, 13.333], [7.086, 7.779, 20.291], [5.337, 2.863, 12.819], [8.911, 10.347, 16.289], [8.629, 10.305, 19.018], [1.882, 5.521, 18.821], [4.39, 6.472, 17.143]]}, "structure_after_r2SCAN": {"cell_angstrom": [10.5, 10.5, 30.0], "elements": "O O O O O O Si Si O Si Si O Si Si O O O Si O O O O O Si O Si O O O O O O Si O O Si Si Si O Si O O O O Si O O O Si O O Si Si Si O Si O O O Si O Si O O O Si O O O Si O O O Hf O Hf O O Hf O O O O O Hf Hf O O O O O O Hf O Hf O O O O Hf O O O O O O Hf Hf Hf Hf O O Hf O O O Hf Hf O O O Hf O O O Hf Hf Hf O Hf O O O Hf Hf O O Hf O O O O O Hf O O Sm O Rb Rb O Sm O O O Sm O Sm Sm O O Sm", "tags": "010010110101110000001111100001100101110110010101000011100010001111111111211221122212122212112112111122211112121122222122212122222121121112112111111111111111111111", "positions_angstrom": [[6.141, 8.973, 7.633], [8.026, 3.407, 11.097], [9.391, 1.949, 9.393], [10.166, 5.298, 6.587], [0.908, 7.74, 10.172], [6.963, 2.756, 8.745], [8.341, 3.206, 9.519], [10.24, 0.123, 12.707], [1.742, 6.793, 5.815], [4.292, 8.68, 10.821], [8.683, 5.002, 7.193], [9.063, 0.301, 11.512], [9.07, 4.074, 12.21], [5.17, 10.128, 16.404], [5.403, 3.307, 6.787], [3.148, 7.397, 7.991], [1.824, 9.548, 8.316], [3.17, 6.574, 6.587], [3.683, 3.306, 8.765], [4.172, 9.455, 9.382], [5.453, 9.245, 11.72], [9.336, 3.246, 13.522], [6.827, 7.199, 13.52], [3.286, 3.664, 10.274], [4.344, 7.059, 10.496], [0.199, 6.823, 6.337], [8.494, 9.266, 6.909], [4.538, 7.1, 5.858], [6.724, 8.22, 5.337], [2.977, 2.349, 11.162], [1.787, 3.921, 12.827], [7.877, 6.436, 6.971], [0.592, 8.653, 8.903], [2.163, 4.813, 10.376], [10.077, 9.801, 9.386], [9.051, 0.412, 9.878], [1.38, 8.07, 11.676], [7.403, 7.161, 15.142], [7.638, 0.006, 9.147], [6.942, 5.829, 12.661], [2.849, 8.752, 11.637], [3.407, 5.007, 6.838], [8.854, 4.558, 8.766], [1.413, 6.547, 12.327], [5.357, 8.448, 6.276], [8.514, 5.529, 12.629], [4.016, 9.436, 6.618], [3.246, 1.96, 13.713], [8.147, 7.855, 6.127], [7.968, 3.675, 6.507], [6.979, 1.038, 6.8], [7.304, 10.127, 7.62], [2.144, 2.313, 12.633], [5.245, 5.756, 10.258], [7.972, 8.663, 15.138], [4.506, 4.257, 7.754], [0.11, 7.644, 7.739], [5.345, 5.358, 8.667], [6.1, 4.68, 13.396], [3.329, 9.028, 8.066], [9.567, 7.525, 5.359], [6.842, 2.643, 7.135], [6.719, 1.459, 13.574], [5.116, 2.476, 18.846], [6.067, 6.874, 15.987], [5.18, 2.717, 17.182], [4.62, 4.371, 10.945], [9.491, 0.114, 14.101], [6.595, 6.028, 11.067], [1.277, 5.022, 11.733], [0.422, 9.129, 12.429], [0.902, 1.274, 12.502], [10.398, 3.345, 24.65], [3.402, 9.12, 19.209], [8.646, 4.735, 19.03], [10.397, 10.035, 23.124], [5.147, 8.917, 22.837], [6.885, 5.008, 20.988], [5.198, 6.458, 20.5], [5.146, 6.195, 22.638], [5.148, 3.665, 22.828], [6.895, 3.346, 24.647], [10.329, 4.506, 16.946], [8.647, 8.92, 22.831], [5.051, 1.228, 20.624], [6.897, 4.784, 23.118], [10.399, 6.151, 24.589], [10.395, 0.902, 24.601], [6.804, 2.307, 20.836], [1.646, 8.915, 22.832], [10.529, 5.126, 21.027], [3.346, 5.033, 20.942], [1.646, 7.443, 24.221], [3.328, -0.179, 20.989], [3.268, 3.806, 19.201], [8.648, 3.67, 22.835], [10.272, 8.816, 17.19], [10.154, 7.419, 20.033], [10.262, 2.23, 20.408], [6.724, 9.153, 19.172], [5.155, 0.944, 22.64], [8.647, 6.198, 22.635], [3.394, 8.591, 24.651], [6.903, -0.281, 20.965], [3.434, 7.576, 20.708], [1.753, 7.885, 18.854], [6.913, 3.681, 19.321], [1.647, 2.196, 24.226], [8.754, 6.065, 20.541], [5.146, 7.444, 24.224], [8.259, 2.208, 18.856], [1.624, 2.659, 18.79], [10.399, 4.782, 23.118], [3.398, 6.149, 24.593], [1.651, 6.192, 22.635], [10.395, 8.592, 24.648], [3.397, 10.029, 23.123], [0.09, 9.158, 19.126], [6.896, 6.152, 24.592], [6.897, 8.593, 24.65], [8.648, 0.95, 22.64], [1.57, 1.277, 20.502], [1.649, 3.663, 22.831], [8.537, 6.066, 15.464], [3.398, 3.343, 24.648], [3.398, 4.781, 23.118], [8.646, 7.448, 24.22], [5.148, 2.198, 24.222], [3.4, 0.901, 24.592], [8.58, 1.054, 20.498], [1.643, 0.943, 22.643], [5.066, 7.774, 18.85], [5.154, 5.055, 19.062], [6.897, 10.036, 23.125], [10.12, 3.125, 18.359], [10.412, -0.238, 20.957], [2.552, 6.578, 16.006], [8.647, 2.197, 24.227], [5.104, -0.159, 19.236], [1.69, -0.05, 18.972], [6.901, 0.903, 24.6], [9.743, 1.957, 16.788], [3.342, 2.369, 20.691], [1.701, 6.406, 20.444], [10.336, 4.497, 11.284], [4.978, 1.31, 16.442], [8.63, 3.82, 15.548], [3.913, 3.739, 17.077], [2.039, 1.17, 16.123], [3.948, 7.53, 13.924], [5.3, 9.719, 14.872], [0.701, 6.582, 16.967], [3.873, 9.465, 17.148], [6.611, 3.468, 17.019], [6.612, 9.843, 17.206], [6.945, 9.822, 13.34], [7.158, 7.425, 20.197], [5.245, 2.701, 12.888], [8.84, 10.311, 16.369], [8.644, 10.008, 18.99], [2.052, 5.373, 18.74], [4.375, 6.21, 17.097]]}, "notes_on_the_results": {"known_limit": "Where our DFT code holds a lanthanide's 4f shell in the core, it uses pslibrary's PAW files with an added f projector. That projector was set by agreement with VASP, so a repeat in VASP isn't wholly independent. "}, "run_times": ["melt and quench of 2 cells with the learned potential PET-MAD, 64 runs (162 atoms): 2,104 to 6,999 s each on 4 vCPUs (AMD EPYC, Intel Xeon).", "r²SCAN relaxation in our DFT code, 127 runs (162 atoms): 196 to 1,359 s each on 16 vCPUs (AMD EPYC, Intel Xeon).", "HSE06 single point in our DFT code, 4 runs (162 atoms): 490 to 1,117 s each on 16 vCPUs (AMD EPYC, Intel Xeon)."]}